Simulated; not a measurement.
{"series": "Loss of thf from MCl2(thf) as a neutral molecule, in the gas", "what_changes": "the central atom, M", "about": "These values are gathered from the members' own records, and the series may have further members that aren't given here. A pair of members is compared in the methods that have both. The methods disagree on it if two put it in opposite orders, each by more than any stated margin, and it's otherwise too close to tell if one is within that margin. Signs are counted likewise. A percentage is null where the mean size is within the margin. Agreement between methods doesn't show that they're right.", "quantities": [{"quantity": "the reaction's enthalpy at 298 K, in kJ/mol", "methods_and_checks": ["Single points, in Gaussian bases, on PBE0-D3(BJ) structures, with shared vibrational and spin–orbit terms. CCSD(T) is in a triple-zeta basis, with MP2's correction to quadruple zeta. A member may never have been made. The check that follows covers only the members that are marked as within it. On 25 measured binding enthalpies of neutral ligands (mostly CO on transition metals, and amines and ethers on group 13), ωB97M-V is off by a mean of 13 kJ/mol (12%), and misses the marks that were set beforehand."], "members": [{"member": "CoCl2(thf)", "note": "It's within the check.", "ωB97M-V": 90.0, "PBE0-D3(BJ)": 88.2, "r²SCAN-D4": 87.9, "ωB97M(2)": 91.5, "CCSD(T)": 101.3}, {"member": "NiCl2(thf)", "note": "It's within the check. The DFT code warned of NiCl2 in CCSD(T) (reference not lowest), so that method's value is less sure.", "ωB97M-V": 100.7, "PBE0-D3(BJ)": 94.5, "r²SCAN-D4": 93.7, "ωB97M(2)": 99.6, "CCSD(T)": 107.8}, {"member": "ZnCl2(thf)", "ωB97M-V": 74.5, "PBE0-D3(BJ)": 71.3, "r²SCAN-D4": 74.5, "ωB97M(2)": 77.7, "CCSD(T)": 87.2}, {"member": "SiCl2(thf)", "ωB97M-V": 79.2, "PBE0-D3(BJ)": 78.9, "r²SCAN-D4": 79.9, "ωB97M(2)": 80.0, "CCSD(T)": 77.3}, {"member": "GeCl2(thf)", "ωB97M-V": 78.1, "PBE0-D3(BJ)": 74.2, "r²SCAN-D4": 77.7, "ωB97M(2)": 79.4, "CCSD(T)": 77.0}, {"member": "SnCl2(thf)", "ωB97M-V": 85.5, "PBE0-D3(BJ)": 79.2, "r²SCAN-D4": 83.5, "ωB97M(2)": 86.0, "CCSD(T)": 84.7}], "agreement": {"margin": 4.0, "all methods": {"on_each_member's_sign": {"agree": 6, "disagree": 0}, "on_each_pair's_order": {"agree": 10, "disagree": 1, "too_close_to_tell": 4}}, "PBE0-D3(BJ) against ωB97M-V": {"on_each_member's_sign": {"agree": 6, "disagree": 0}, "on_each_pair's_order": {"agree": 12, "disagree": 0, "too_close_to_tell": 3}, "mean_difference": -3.62, "mean_absolute_difference_as_percent_of_the_mean_size": 4.3, "mean_absolute_difference_in_changes_between_members_as_percent_of_their_mean_size": 25.4}, "r²SCAN-D4 against ωB97M-V": {"on_each_member's_sign": {"agree": 6, "disagree": 0}, "on_each_pair's_order": {"agree": 12, "disagree": 0, "too_close_to_tell": 3}, "mean_difference": -1.8, "mean_absolute_difference_as_percent_of_the_mean_size": 2.4, "mean_absolute_difference_in_changes_between_members_as_percent_of_their_mean_size": 26.8}, "ωB97M(2) against ωB97M-V": {"on_each_member's_sign": {"agree": 6, "disagree": 0}, "on_each_pair's_order": {"agree": 12, "disagree": 0, "too_close_to_tell": 3}, "mean_difference": 1.03, "mean_absolute_difference_as_percent_of_the_mean_size": 1.7, "mean_absolute_difference_in_changes_between_members_as_percent_of_their_mean_size": 14.5}, "CCSD(T) against ωB97M-V": {"on_each_member's_sign": {"agree": 6, "disagree": 0}, "on_each_pair's_order": {"agree": 11, "disagree": 1, "too_close_to_tell": 3}, "mean_difference": 4.55, "mean_absolute_difference_as_percent_of_the_mean_size": 6.9, "mean_absolute_difference_in_changes_between_members_as_percent_of_their_mean_size": 68.3}}}, {"quantity": "the length of the bond that breaks, in Å", "methods_and_checks": ["Relaxed in PBE0-D3(BJ), in the DFT code. On 33 measured gas-phase bond lengths, PBE0-D3(BJ) is off by a mean of 0.009 Å (0.5%), and passes the marks that were set beforehand."], "members": [{"member": "CoCl2(thf)", "PBE0-D3(BJ)": 2.006}, {"member": "NiCl2(thf)", "PBE0-D3(BJ)": 1.989}, {"member": "ZnCl2(thf)", "PBE0-D3(BJ)": 2.078}, {"member": "SiCl2(thf)", "PBE0-D3(BJ)": 1.972}, {"member": "GeCl2(thf)", "PBE0-D3(BJ)": 2.157}, {"member": "SnCl2(thf)", "PBE0-D3(BJ)": 2.333}]}]}